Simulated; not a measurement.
{"material": "an amorphous solid of 38.3% CaO, 18.5% Al₂O₃, 36.8% SiO₂, 6.5% MgO by moles", "nominal_atomic_percent": {"Al": 12.65, "Ca": 13.09, "Mg": 2.21, "O": 59.46, "Si": 12.59}, "how_its_cells_were_made": "The learned potential PET-MAD-S 1.6 cooled 6 melts of about 100 atoms (starting temperature 3700 to 4200 K) at 82 to 93 K/ps, with its pressure corrected to DFT's, to 45% of their starting temperature, and then to 300 K in a few ps. VASP, in r²SCAN+rVV10 without spin, then relaxed each glass's atoms and volume at 0 K. Springs kept the hot anions from pairing. So fast a quench leaves more disorder than a real glass has, and the composition may really crystallise or unmix.", "cell": "Number 5 of 6. One cell's values scatter about the glass's.", "atoms_in_the_cell": {"Al": 12, "Ca": 13, "Mg": 2, "O": 57, "Si": 12}, "structure": {"method": "A learned potential's quench, last relaxed in r²SCAN+rVV10 by our DFT code.", "cubic_cell_side_angstrom": 10.753, "positions_angstrom": {"Al": [[8.46, 5.64, 9.94], [3.36, 0.6, 9.72], [9.12, 8.36, 8.64], [2.35, 1.36, 1.66], [8.94, 9.59, 5.68], [6.49, 6.97, 8.14], [3.46, 4.74, 1.64], [1.63, 7.11, 3.05], [6.62, 1.0, 9.87], [1.93, 3.03, 5.15], [3.1, 3.24, 7.83], [6.18, 10.5, 4.32]], "Ca": [[0.65, 3.92, 1.42], [5.02, 2.41, 2.66], [5.6, 9.77, 7.23], [2.68, 10.35, 4.64], [6.7, 4.0, 7.87], [3.39, 6.66, 6.71], [5.19, 10.02, 1.51], [8.49, 1.48, 1.99], [0.1, 5.07, 7.79], [8.22, 6.79, 5.32], [0.77, 0.47, 7.82], [0.49, 7.71, 10.53], [5.93, 6.52, 0.91]], "Mg": [[8.26, 3.01, 4.8], [5.75, 5.13, 4.11]], "O": [[9.26, 9.96, 1.91], [6.14, 3.29, 4.89], [4.85, 7.63, 8.29], [0.38, 8.07, 2.16], [1.2, 6.93, 7.16], [0.98, 3.94, 4.03], [3.33, 4.92, 8.39], [4.56, 6.52, 4.68], [2.62, 7.3, 9.52], [3.91, 5.41, 0.08], [1.23, 5.18, 10.05], [9.61, 8.21, 6.71], [9.94, 5.25, 2.8], [4.61, 8.32, 0.16], [2.9, 8.23, 3.52], [3.55, 0.62, 2.69], [3.63, 2.83, 4.76], [1.75, 3.62, 6.77], [4.74, 2.92, 7.15], [2.68, 1.71, 8.53], [9.39, 0.16, 6.74], [9.73, 2.72, 0.44], [5.35, 9.06, 3.63], [6.54, 0.72, 2.96], [0.76, 6.53, 4.45], [9.58, 4.86, 5.41], [8.23, 5.46, 0.9], [1.22, 1.42, 5.09], [7.4, 5.98, 3.4], [2.18, 0.45, 0.2], [7.42, 8.43, 8.16], [7.32, 2.61, 9.96], [2.88, 3.08, 1.48], [3.58, 9.78, 8.87], [7.08, 0.57, 8.21], [9.44, 1.5, 4.11], [5.01, 4.71, 2.38], [9.59, 6.7, 9.13], [0.49, 10.28, 3.6], [2.11, 5.77, 2.07], [6.8, 5.88, 9.48], [6.69, 5.96, 6.73], [7.96, 3.51, 2.83], [7.49, 0.08, 0.3], [5.17, 0.79, 5.47], [8.03, 2.52, 6.7], [0.17, 9.01, 8.58], [9.33, 8.69, 4.2], [4.97, 0.91, 10.35], [7.22, 9.75, 5.52], [9.04, 4.2, 9.05], [9.16, 8.9, 10.34], [1.21, 9.57, 6.28], [0.76, 1.74, 2.42], [7.09, 8.43, 1.3], [9.48, 1.63, 8.75], [4.03, 8.78, 5.82]], "Si": [[0.52, 8.37, 7.08], [4.97, 2.42, 5.61], [3.94, 8.32, 9.48], [10.23, 9.17, 2.95], [8.95, 2.78, 9.83], [8.42, 1.21, 7.51], [8.18, 9.42, 0.74], [10.71, 5.15, 4.27], [4.29, 8.07, 4.38], [8.33, 5.03, 2.46], [2.75, 5.64, 9.75], [0.22, 1.15, 3.83]]}}, "density": {"method": "The volume that VASP's r²SCAN+rVV10 gave after the learned potential's quench.", "known_error": "It was 4% from the measured density (root mean square) in 45 oxide glasses and dense films.", "g_per_cm3": 2.86}, "thermal_conductivity": {"method": "Calculated by the harmonic theory of Allen and Feldman, in r²SCAN+rVV10 without spin, by our plane-wave PAW DFT code. That relaxed the cell's atoms again at its volume, to 0.003 eV/Å, and found its force constants by perturbation theory, at 500 eV and Γ. They were interpolated to 4×4×4 wavevectors, with the long-ranged forces of the Born charges. A mode's diffusivity sums its couplings to the others by the heat flux, and we gave that sum's delta function a Gaussian's standard deviation of 1.3 meV, which is four spacings of the lower half of the modes. The modes have Bose–Einstein statistics, and the structure is frozen at every temperature. Anharmonicity, the long free paths of sound waves, any electrons' heat and a film's interfaces are left out.", "known_error": "It usually reads low, and it failed its check on films. For about 55 bulk oxide glasses at room temperature, it gave a median 0.8 of the measured value, and 0.65 to 1.1 for eight in ten. About a quarter of those were measured as diffusivities, which we multiplied by our own heat capacities. For 19 oxide and nitride films the median was 0.8 too, but that range was 0.5 to 1.6, and it predicted the changes between one laboratory's films no better than assuming none. In–Zn and In–Ga–Zn oxides read 0.45 to 0.75, and no oxide of Hf or Zr could be checked. Other temperatures are nearly unchecked, and the cold values can be much lower still, as Si₃N₄'s was at 100 K.", "at_300_k_w_per_m_k": 1.01, "along_x_y_and_z_at_300_k_w_per_m_k": [0.983, 1.03, 1.02], "by_temperature_w_per_m_k": {"100 K": 0.512, "150 K": 0.719, "200 K": 0.854, "250 K": 0.945, "300 K": 1.01, "400 K": 1.09, "500 K": 1.14, "600 K": 1.17}}, "dielectric_response": {"method": "Perturbation theory in r²SCAN+rVV10 by our DFT code, on a shifted 2×2×2 mesh, with the ions' part from the harmonic modes at Γ. One soft mode can dominate that part in a cell.", "known_error": "These weren't themselves checked against measurements. In 356 oxide cells both constants were a median 2% above those of a method in VASP, whose static constant erred by about 25% against measured oxides. That one was 1.6 to 1.8 times too high for five of nine films with much La or Zr, and only 0.4 to 0.6 of the four highest measured constants, those of Nb₂O₅, SrTa₂O₆, LaLuO₃ and a bismuth borate.", "electronic_dielectric_constant": 2.69, "static_dielectric_constant": 9.26, "mean_born_charges_e": {"Al": 2.57, "Ca": 2.37, "Mg": 2.06, "O": -1.79, "Si": 3.0}}, "run_times": ["r²SCAN+rVV10 relaxation, perturbation theory with a field and Allen–Feldman sums in our DFT code (96 atoms): 394 s on 16 vCPUs (AMD EPYC)."]}